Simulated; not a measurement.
{"series": "F, at the vacancy that O117 leaves in a stack of amorphous Al₂O₃ on amorphous InGa₃Zn₂O₈, and in stacks made from the same glass, by the channel's share of In among In and Ga", "what_changes": "the channel's share of In among In and Ga, and with it the glass's own bonds and built-in field, as it rearranged when its cations were replaced. So a change between members is partly an accident of this small cell, and needn't have the sign of the mean over a film", "about": "These values are gathered from the members' own records, and the series may have further members that aren't given here. A pair of members is compared in the methods that have both. The methods disagree on it if two put it in opposite orders, each by more than any stated margin, and it's otherwise too close to tell if one is within that margin. Signs are counted likewise. A percentage is null where the mean size is within the margin. Agreement between methods doesn't show that they're right.", "quantities": [{"quantity": "the binding energy against the free atoms or radicals, in eV, with the Fermi level at mid-gap in the material that each member names", "methods_and_checks": [{"for": ["50%: a vacancy of O, with amorphous InGaZnO₄"], "about": "Plane-wave PAW DFT, with waves that fade out about a cutoff of 510 eV and end at 561, the one k-point (¼, ¼, ¼) and 0.01 eV of Gaussian smearing. The meta-GGA r²SCAN and the screened hybrid HSE06 each relaxed all the atoms, at a fixed lattice. The learned potential PET-MAD proposed the forms. Each defect is in its lowest held charge, and a group such as OH is whole unless a note says otherwise. A layer's band edges are calculated apart, in the same functional on a k-mesh, and lined up by the potential at its inner atoms. They are the bulk material's, and lack a thin layer's confinement, though a monolayer's are those of the lone sheet. A crystal's have r²SCAN's shift from spin–orbit coupling, which nothing else has, and a glass's lie in the tails of its bands. Against 10 measured activation energies of H₂'s reaction with dangling bonds and of the H's loss, with zero-point terms, HSE06 was 0.35 eV off on average (16% of their size). That missed our marks, but beat predicting no change between like cases. The others' mean misses were: HISS 0.36 eV (17%), r²SCAN 0.39 eV (18%). At the Si and Ge of a channel, its barriers counted from H₂ in the gas were on average 0.33 eV too low (21%), and its energies to free an H atom 0.48 eV too high (18%). Some of the measured barriers count from H₂ dissolved in the oxide, which could move that first error by 0.1 eV (6%) either way. Those are all in Si, SiGe, SiC or SiO₂, and no other material's, passivant's or step's energy was checked. r²SCAN's anharmonic X–H stretches were on average 2.6% from 12 measured ones, some of them on free surfaces. That failed our check, as it did no better between like cases than predicting no change. Against 10 measured levels of dangling bonds at Si and SiC under SiO₂, HSE06 was 0.58 eV off on average (28% of the gap). That failed our check, as it did no better between like cases than predicting no change. On Si its +1/0 levels were on average 0.31 eV too low (28%), and its 0/−1 levels 0.13 eV too high (12%). On SiC those of a C adatom over a second-layer C, which may not be the measured centre, were 2.01 eV too high (62%). Against 46 measured levels of main-group defects in bulk crystals, placed in the middle of such stacks' channels, HSE06 gave a value for 43, and was 0.13 eV off on average (7% of the gap). That missed our marks, but beat predicting no change between like cases. Against 24 measured levels of transition metals placed likewise, HSE06 was 0.18 eV off on average (13% of the gap). That passed our check. Against 9 measured levels in insulators, which are less surely assigned, HSE06 gave a value for 7, and was 0.54 eV off on average (8% of the insulator's calculated gap), mostly too low. That missed our marks, but beat predicting no change between like cases. Against 36 measured valence offsets at insulators, HSE06 was 0.73 eV off on average (36% of their size), mostly too low. That missed our marks, but beat predicting no change between like cases. HSE06's isotropic hyperfine couplings were a median of 22% from 9 measured ones. That missed our marks, but beat predicting no change between like cases. For amorphous Al₂O₃ on amorphous InGaZnO₄, the HSE06 barrier for holes from amorphous InGaZnO₄ into amorphous Al₂O₃, as a mean over its interfaces, is 1.21 eV (127%) under one laboratory's measurement, and has the opposite sign, so which side's band edge is the higher is probably wrong here."}, {"for": ["75%: a vacancy of O, with amorphous In₃GaZn₂O₈"], "about": "Plane-wave PAW DFT, with waves that fade out about a cutoff of 510 eV and end at 561, the one k-point (¼, ¼, ¼) and 0.01 eV of Gaussian smearing. The meta-GGA r²SCAN and the screened hybrid HSE06 each relaxed all the atoms, at a fixed lattice. The learned potential PET-MAD proposed the forms. Each defect is in its lowest held charge, and a group such as OH is whole unless a note says otherwise. A layer's band edges are calculated apart, in the same functional on a k-mesh, and lined up by the potential at its inner atoms. They are the bulk material's, and lack a thin layer's confinement, though a monolayer's are those of the lone sheet. A crystal's have r²SCAN's shift from spin–orbit coupling, which nothing else has, and a glass's lie in the tails of its bands. Against 10 measured activation energies of H₂'s reaction with dangling bonds and of the H's loss, with zero-point terms, HSE06 was 0.35 eV off on average (16% of their size). That missed our marks, but beat predicting no change between like cases. The others' mean misses were: HISS 0.36 eV (17%), r²SCAN 0.39 eV (18%). At the Si and Ge of a channel, its barriers counted from H₂ in the gas were on average 0.33 eV too low (21%), and its energies to free an H atom 0.48 eV too high (18%). Some of the measured barriers count from H₂ dissolved in the oxide, which could move that first error by 0.1 eV (6%) either way. Those are all in Si, SiGe, SiC or SiO₂, and no other material's, passivant's or step's energy was checked. r²SCAN's anharmonic X–H stretches were on average 2.6% from 12 measured ones, some of them on free surfaces. That failed our check, as it did no better between like cases than predicting no change. Against 10 measured levels of dangling bonds at Si and SiC under SiO₂, HSE06 was 0.58 eV off on average (28% of the gap). That failed our check, as it did no better between like cases than predicting no change. On Si its +1/0 levels were on average 0.31 eV too low (28%), and its 0/−1 levels 0.13 eV too high (12%). On SiC those of a C adatom over a second-layer C, which may not be the measured centre, were 2.01 eV too high (62%). Against 46 measured levels of main-group defects in bulk crystals, placed in the middle of such stacks' channels, HSE06 gave a value for 43, and was 0.13 eV off on average (7% of the gap). That missed our marks, but beat predicting no change between like cases. Against 24 measured levels of transition metals placed likewise, HSE06 was 0.18 eV off on average (13% of the gap). That passed our check. Against 9 measured levels in insulators, which are less surely assigned, HSE06 gave a value for 7, and was 0.54 eV off on average (8% of the insulator's calculated gap), mostly too low. That missed our marks, but beat predicting no change between like cases. Against 36 measured valence offsets at insulators, HSE06 was 0.73 eV off on average (36% of their size), mostly too low. That missed our marks, but beat predicting no change between like cases. HSE06's isotropic hyperfine couplings were a median of 22% from 9 measured ones. That missed our marks, but beat predicting no change between like cases."}], "members": [{"member": "50%: a vacancy of O, with amorphous InGaZnO₄", "note": "At mid-gap HSE06 has the charge +2 when bare, and +1 with the passivant. Bare: In r²SCAN charge +2 lies 1.20 eV lower, by its relaxation alone, once the defect has moved to a site nearby, which isn't counted here. ", "HSE06": 4.27, "HISS": 4.51, "r²SCAN": 4.88}, {"member": "75%: a vacancy of O, with amorphous In₃GaZn₂O₈", "note": "At mid-gap HSE06 has the charge +2 when bare, and +1 with the passivant. Bare: In r²SCAN charge +2 lies 0.28 eV lower, by its relaxation alone, once the defect has moved to a site nearby, which isn't counted here.", "HSE06": 3.87, "HISS": 4.04, "r²SCAN": 4.55}], "agreement": {"margin": 0.05, "all methods": {"on_each_member's_sign": {"agree": 2, "disagree": 0}, "on_each_pair's_order": {"agree": 1, "disagree": 0}}, "HISS against HSE06": {"on_each_member's_sign": {"agree": 2, "disagree": 0}, "on_each_pair's_order": {"agree": 1, "disagree": 0}, "mean_difference": 0.205, "mean_absolute_difference_as_percent_of_the_mean_size": 5.0, "mean_absolute_difference_in_changes_between_members_as_percent_of_their_mean_size": 17.5}, "r²SCAN against HSE06": {"on_each_member's_sign": {"agree": 2, "disagree": 0}, "on_each_pair's_order": {"agree": 1, "disagree": 0}, "mean_difference": 0.645, "mean_absolute_difference_as_percent_of_the_mean_size": 15.8, "mean_absolute_difference_in_changes_between_members_as_percent_of_their_mean_size": 17.5}}}, {"quantity": "the energy that passivation takes up, in eV, with atoms exchanged with their elements and the Fermi level at mid-gap in the material that each member names", "methods_and_checks": [{"for": ["50%: a vacancy of O, with amorphous InGaZnO₄"], "about": "Plane-wave PAW DFT, with waves that fade out about a cutoff of 510 eV and end at 561, the one k-point (¼, ¼, ¼) and 0.01 eV of Gaussian smearing. The meta-GGA r²SCAN and the screened hybrid HSE06 each relaxed all the atoms, at a fixed lattice. The learned potential PET-MAD proposed the forms. Each defect is in its lowest held charge, and a group such as OH is whole unless a note says otherwise. A layer's band edges are calculated apart, in the same functional on a k-mesh, and lined up by the potential at its inner atoms. They are the bulk material's, and lack a thin layer's confinement, though a monolayer's are those of the lone sheet. A crystal's have r²SCAN's shift from spin–orbit coupling, which nothing else has, and a glass's lie in the tails of its bands. Against 10 measured activation energies of H₂'s reaction with dangling bonds and of the H's loss, with zero-point terms, HSE06 was 0.35 eV off on average (16% of their size). That missed our marks, but beat predicting no change between like cases. The others' mean misses were: HISS 0.36 eV (17%), r²SCAN 0.39 eV (18%). At the Si and Ge of a channel, its barriers counted from H₂ in the gas were on average 0.33 eV too low (21%), and its energies to free an H atom 0.48 eV too high (18%). Some of the measured barriers count from H₂ dissolved in the oxide, which could move that first error by 0.1 eV (6%) either way. Those are all in Si, SiGe, SiC or SiO₂, and no other material's, passivant's or step's energy was checked. r²SCAN's anharmonic X–H stretches were on average 2.6% from 12 measured ones, some of them on free surfaces. That failed our check, as it did no better between like cases than predicting no change. Against 10 measured levels of dangling bonds at Si and SiC under SiO₂, HSE06 was 0.58 eV off on average (28% of the gap). That failed our check, as it did no better between like cases than predicting no change. On Si its +1/0 levels were on average 0.31 eV too low (28%), and its 0/−1 levels 0.13 eV too high (12%). On SiC those of a C adatom over a second-layer C, which may not be the measured centre, were 2.01 eV too high (62%). Against 46 measured levels of main-group defects in bulk crystals, placed in the middle of such stacks' channels, HSE06 gave a value for 43, and was 0.13 eV off on average (7% of the gap). That missed our marks, but beat predicting no change between like cases. Against 24 measured levels of transition metals placed likewise, HSE06 was 0.18 eV off on average (13% of the gap). That passed our check. Against 9 measured levels in insulators, which are less surely assigned, HSE06 gave a value for 7, and was 0.54 eV off on average (8% of the insulator's calculated gap), mostly too low. That missed our marks, but beat predicting no change between like cases. Against 36 measured valence offsets at insulators, HSE06 was 0.73 eV off on average (36% of their size), mostly too low. That missed our marks, but beat predicting no change between like cases. HSE06's isotropic hyperfine couplings were a median of 22% from 9 measured ones. That missed our marks, but beat predicting no change between like cases. For amorphous Al₂O₃ on amorphous InGaZnO₄, the HSE06 barrier for holes from amorphous InGaZnO₄ into amorphous Al₂O₃, as a mean over its interfaces, is 1.21 eV (127%) under one laboratory's measurement, and has the opposite sign, so which side's band edge is the higher is probably wrong here."}, {"for": ["75%: a vacancy of O, with amorphous In₃GaZn₂O₈"], "about": "Plane-wave PAW DFT, with waves that fade out about a cutoff of 510 eV and end at 561, the one k-point (¼, ¼, ¼) and 0.01 eV of Gaussian smearing. The meta-GGA r²SCAN and the screened hybrid HSE06 each relaxed all the atoms, at a fixed lattice. The learned potential PET-MAD proposed the forms. Each defect is in its lowest held charge, and a group such as OH is whole unless a note says otherwise. A layer's band edges are calculated apart, in the same functional on a k-mesh, and lined up by the potential at its inner atoms. They are the bulk material's, and lack a thin layer's confinement, though a monolayer's are those of the lone sheet. A crystal's have r²SCAN's shift from spin–orbit coupling, which nothing else has, and a glass's lie in the tails of its bands. Against 10 measured activation energies of H₂'s reaction with dangling bonds and of the H's loss, with zero-point terms, HSE06 was 0.35 eV off on average (16% of their size). That missed our marks, but beat predicting no change between like cases. The others' mean misses were: HISS 0.36 eV (17%), r²SCAN 0.39 eV (18%). At the Si and Ge of a channel, its barriers counted from H₂ in the gas were on average 0.33 eV too low (21%), and its energies to free an H atom 0.48 eV too high (18%). Some of the measured barriers count from H₂ dissolved in the oxide, which could move that first error by 0.1 eV (6%) either way. Those are all in Si, SiGe, SiC or SiO₂, and no other material's, passivant's or step's energy was checked. r²SCAN's anharmonic X–H stretches were on average 2.6% from 12 measured ones, some of them on free surfaces. That failed our check, as it did no better between like cases than predicting no change. Against 10 measured levels of dangling bonds at Si and SiC under SiO₂, HSE06 was 0.58 eV off on average (28% of the gap). That failed our check, as it did no better between like cases than predicting no change. On Si its +1/0 levels were on average 0.31 eV too low (28%), and its 0/−1 levels 0.13 eV too high (12%). On SiC those of a C adatom over a second-layer C, which may not be the measured centre, were 2.01 eV too high (62%). Against 46 measured levels of main-group defects in bulk crystals, placed in the middle of such stacks' channels, HSE06 gave a value for 43, and was 0.13 eV off on average (7% of the gap). That missed our marks, but beat predicting no change between like cases. Against 24 measured levels of transition metals placed likewise, HSE06 was 0.18 eV off on average (13% of the gap). That passed our check. Against 9 measured levels in insulators, which are less surely assigned, HSE06 gave a value for 7, and was 0.54 eV off on average (8% of the insulator's calculated gap), mostly too low. That missed our marks, but beat predicting no change between like cases. Against 36 measured valence offsets at insulators, HSE06 was 0.73 eV off on average (36% of their size), mostly too low. That missed our marks, but beat predicting no change between like cases. HSE06's isotropic hyperfine couplings were a median of 22% from 9 measured ones. That missed our marks, but beat predicting no change between like cases."}], "members": [{"member": "50%: a vacancy of O, with amorphous InGaZnO₄", "note": "At mid-gap HSE06 has the charge +2 when bare, and +1 with the passivant. Bare: In r²SCAN charge +2 lies 1.20 eV lower, by its relaxation alone, once the defect has moved to a site nearby, which isn't counted here. ", "HSE06": -3.49, "HISS": -3.86, "r²SCAN": -4.02}, {"member": "75%: a vacancy of O, with amorphous In₃GaZn₂O₈", "note": "At mid-gap HSE06 has the charge +2 when bare, and +1 with the passivant. Bare: In r²SCAN charge +2 lies 0.28 eV lower, by its relaxation alone, once the defect has moved to a site nearby, which isn't counted here.", "HSE06": -3.09, "HISS": -3.39, "r²SCAN": -3.69}], "agreement": {"margin": 0.05, "all methods": {"on_each_member's_sign": {"agree": 2, "disagree": 0}, "on_each_pair's_order": {"agree": 1, "disagree": 0}}, "HISS against HSE06": {"on_each_member's_sign": {"agree": 2, "disagree": 0}, "on_each_pair's_order": {"agree": 1, "disagree": 0}, "mean_difference": -0.335, "mean_absolute_difference_as_percent_of_the_mean_size": 10.2, "mean_absolute_difference_in_changes_between_members_as_percent_of_their_mean_size": 17.5}, "r²SCAN against HSE06": {"on_each_member's_sign": {"agree": 2, "disagree": 0}, "on_each_pair's_order": {"agree": 1, "disagree": 0}, "mean_difference": -0.565, "mean_absolute_difference_as_percent_of_the_mean_size": 17.2, "mean_absolute_difference_in_changes_between_members_as_percent_of_their_mean_size": 17.5}}}]}